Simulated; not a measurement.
{"material": "perovskite PbHfO₃, stress-free", "wanted": "its permittivity, soft modes and gap, as a capacitor's dielectric", "series": ["perovskite AHfO₃, stress-free: A changes", "perovskite PbMO₃, stress-free: M changes"], "method": "Plane-wave PAW DFT in VASP 6.6.1 (a patched build, r10), at 0 K and without spin, in a neutral periodic cell, Pb₄Hf₄O₁₂. It has a cutoff of 600 eV, mostly the GW potentials, a correction for Pulay stress, and 16 k-points, moved a quarter of a step off Γ. The learned potential PET-MAD searched for distortions from 34 shaken starts, and PBEsol relaxed its lowest 2 minima and went on from the lowest. Each functional relaxed the atoms and the lattice itself, and went on downhill wherever a vibration at Γ was unstable, alone or with a strain, whose stiffness was taken from the learned potential. So only distortions with this cell's period were tried. Force constants are by central differences: along all 57 directions in PBEsol, and along the soft and polar ones (16 in r²SCAN+rVV10 and 16 in the LDA) in the others, with PBEsol's between the rest. Optical permittivities and Born charges are by perturbation theory, which VASP doesn't have for meta-GGAs. So each permittivity that is labelled r²SCAN+rVV10 has that functional's structure and forces, but PBEsol's optical part and Born charges on that structure. For fields of 1 MV/cm, the atoms are relaxed at fixed strain under the field's forces on their zero-field Born charges, with the symmetry that the field leaves. Gaps are on a finer mesh through Γ. A hybrid's is for the r²SCAN+rVV10 structure, as PBEsol's gap there plus the hybrid's change from it on a coarse mesh. The dielectric-dependent hybrid is PBE0 with its share of exact exchange set to 1 over PBEsol's mean optical permittivity there.", "definitions": "Permittivities are relative and at fixed strain, for one domain with classical ions at 0 K, and have no part from moving walls, hopping defects or carriers. a, b and c are the conventional axes of the ideal perovskite structure, as this cell deforms them. Where it shears them, values along a, b and c are along the three perpendicular directions that lie nearest to them. A mean is a third of the trace. A numerical range is for every force constant being 0.1 eV/Å² stiffer or softer, and a permittivity is given as over a value where a direction that carries a dipole is too flat to resolve. The permittivity between two fields is the change in electric displacement over the change in field, each applied to the relaxed cell. An axis's soft mode is the lowest transverse vibration that gives at least a tenth of the ions' permittivity along it, or else the one that gives most. Where several give about a tenth, a slight change in the forces can change which that is. A negative frequency is an imaginary one. A polar distortion is one that allows a polarisation which the ions on their ideal sites wouldn't, and may be only a dopant's off-centring. Shifts are from the nearest ideal sites, less the anions' mean shift. Their polarisation has no part from the electrons, and includes that of the atoms that move around a dopant or vacancy, which isn't ferroelectricity. Space groups hold within 0.012 Å, and coordinations are Hoppe's effective ones. A cell's framework is the bonds of the cations on Hf's sites, up to 1.3 times each one's mean length. The cell counts as its phase while it keeps most of the ideal framework's bonds, gains few others, and keeps roughly its shape, so it may be tilted, distorted, or rebuilt around a dopant.", "known_errors": ["Against measurements, where the first method is judged by marks that were set beforehand. In these checks alone, a cell with any polar distortion counts as having a 1/ε of 0, since none of the measured crystals is ferroelectric.", "1/ε of zirconates, hafnates, scandates and like perovskites at room temperature, in r²SCAN+rVV10, PBEsol and the LDA: 22 values are off by a mean 10%, 13% and 11%, or with signs −2.5%, −8% and −2.3% (mark 20%). That passes.", "1/ε between undoped oxides or their axes, in r²SCAN+rVV10, PBEsol and the LDA: 20 changes are off by 23%, 24% and 26% of their mean size (mark 50%); the sign is right in 20, 20 and 20 of 20 (mark 80%). That passes. Scored again afterwards, with each polar cell's own permittivity: 20 changes are off by 24%, 26% and 26% of their mean size; the sign is right in 20, 19 and 20 of 20.", "The permittivity in a field has no check against measurements for such oxides.", "Undoped oxides' soft modes at room temperature, in r²SCAN+rVV10, PBEsol and the LDA: 11 values are off by a mean 17%, 27% and 15%, or with signs −14%, −27% and −9% (mark 15%). That misses.", "Undoped oxides' lattice constants at room temperature, in r²SCAN+rVV10, PBEsol and the LDA: 12 values are off by a mean 0.2%, 0.3% and 1.2%, or with signs −0.2%, −0.3% and −1.2% (mark 0.5%). That passes.", "Undoped oxides' optical permittivity, which for the first method is PBEsol's on its structure, in r²SCAN+rVV10, PBEsol and the LDA: 7 values are off by a mean 15%, 16% and 15%, or with signs 15%, 16% and 15% (mark 10%). That misses.", "Undoped oxides' gaps, mostly optical ones, in HSE06, the dielectric-dependent hybrid, r²SCAN+rVV10, PBEsol and the LDA: 18 values are off by a mean 8%, 6%, 29%, 42% and 40%, or with signs −2.6%, 3.0%, −29%, −42% and −40% (mark 10%); 11 changes are off by 38%, 20%, 38%, 48% and 43% of their mean size (mark 50%); the sign is right in 10, 11, 10, 9 and 10 of 11 (mark 80%). That passes.", "A ferroelectric cell's permittivity is that of one frozen domain. So a dopant or strain that makes it more polar can lower it here, and yet raise it at room temperature, by bringing the Curie point nearer. No such permittivity has a check against measurements.", "A finer k-mesh moved a soft mode's force constant by up to 0.1 eV/Å² in rutile, anatase and SrTiO₃, which is about 3% of a permittivity of 100, and 30% of one of 1,000. Equivalent axes can differ by as much. Four cases were repeated whole on finer meshes, which moved their gaps by under 1%.", "In the first 63 repeats in Quantum ESPRESSO, with other potentials, PBEsol's 1/ε differed by a median 3%. Soft crystals differed more: KTaO₃'s permittivity was about 330 here and 2,500 there, and BaO's 109 and 75.", "The learned potential slightly favours polar forms. Of the first 135 cells that were searched again from another seed, two ended lower, by 1 and 4 meV per formula unit. "], "doubts": ["Some of these results are doubtful; see the notes after them."], "static_permittivity_along_a_b_c": {"r²SCAN+rVV10": [84.2, 84.2, 84.2], "PBEsol": [75.0, 75.0, 75.0], "LDA": [69.0, 69.0, 69.0]}, "mean_static_permittivity": {"r²SCAN+rVV10": 84.2, "PBEsol": 75.0, "LDA": 69.0}, "principal_static_permittivities": {"r²SCAN+rVV10": [52.5, 100, 100], "PBEsol": [49.8, 87.6, 87.6], "LDA": [48.2, 79.4, 79.4]}, "optical_permittivity_along_a_b_c": {"PBEsol on the r²SCAN+rVV10 structure": [6.12, 6.12, 6.12], "PBEsol": [6.11, 6.11, 6.11], "LDA": [6.14, 6.14, 6.14]}, "along c (the most polarisable axis in PBEsol)": {"static_permittivity's_numerical_range": {"r²SCAN+rVV10": [76.5, 94.6], "PBEsol": [69.5, 82.0], "LDA": [64.6, 74.4]}, "permittivity_between_fields_of_±1_MV_per_cm": {"r²SCAN+rVV10": 410, "PBEsol": 82.1, "LDA": 73.3}, "polarisation_gained_in_each_field_uC_per_cm2": {"r²SCAN+rVV10": [66.34, 6.11], "PBEsol": [8.63, 5.74], "LDA": [7.43, 5.38]}, "energy_stored_in_each_field_J_per_cm3": {"r²SCAN+rVV10": [6.23, 2.83], "PBEsol": [4.75, 2.72], "LDA": [3.98, 2.61]}}, "soft_mode_along_a_b_c_per_cm": {"r²SCAN+rVV10": [51, 51, 51], "PBEsol": [53, 53, 53], "LDA": [58, 58, 58]}, "its_share_of_the_ions'_permittivity": {"r²SCAN+rVV10": [0.42, 0.42, 0.42], "PBEsol": [0.31, 0.31, 0.31], "LDA": [0.3, 0.3, 0.3]}, "the_cell's_lowest_and_highest_optical_vibration_per_cm": {"PBEsol": [43, 802]}, "gap_eV": {"r²SCAN+rVV10": 3.38, "PBEsol": 2.9, "LDA": 2.91, "HSE06": 4.04, "dielectric-dependent hybrid": 4.13}, "dielectric-dependent_hybrid's_share_of_exact_exchange": 0.163, "space_group": {"r²SCAN+rVV10": "R3c, with a polar distortion", "PBEsol": "R3c, with a polar distortion", "LDA": "R3c, with a polar distortion"}, "a_b_c_A": {"r²SCAN+rVV10": [4.121, 4.121, 4.121], "PBEsol": [4.12, 4.12, 4.12], "LDA": [4.085, 4.085, 4.085]}, "angles_deg": {"r²SCAN+rVV10": [90.2, 89.8, 90.2], "PBEsol": [90.3, 89.7, 90.3], "LDA": [90.1, 89.9, 90.1]}, "volume_per_formula_unit_A3": {"r²SCAN+rVV10": 69.99, "PBEsol": 69.93, "LDA": 68.18}, "mean_polar_shift_of_Hf_along_a_b_c_A": {"r²SCAN+rVV10": [-0.1, 0.1, -0.1], "PBEsol": [-0.1, 0.1, -0.1], "LDA": [-0.101, 0.101, -0.101]}, "polarisation_of_the_ions'_shifts_by_formal_charges_uC_per_cm2": {"r²SCAN+rVV10": 36.0, "PBEsol": 36.1, "LDA": 36.5}, "mean_angle_at_the_anions_that_join_octahedra_deg": {"r²SCAN+rVV10": 162.3, "PBEsol": 161.5, "LDA": 160.4}, "what_explains_them_in_r²SCAN+rVV10": {"by_element": {"Pb": {"mean_bond_A": 2.649, "shortest_bond_A": 2.543, "coordination": 7.0, "largest_shift_A": 0.44, "mean_PBEsol_born_charge_along_a_b_c_e": [3.53, 3.53, 3.53]}, "Hf": {"mean_bond_A": 2.079, "shortest_bond_A": 2.04, "coordination": 5.9, "largest_shift_A": 0.17, "mean_PBEsol_born_charge_along_a_b_c_e": [5.65, 5.65, 5.65]}, "O": {"largest_shift_A": 0.27, "mean_PBEsol_born_charge_along_a_b_c_e": [-3.06, -3.06, -3.06]}}, "framework's_bonds": {"ideal": 24, "lost": 0, "new": 0}, "valence_edge": {"over_the_mean_potential_at_the_oxygen_cores_eV": 122.36, "elements'_shares": {"O": 0.69, "Pb": 0.29}}, "conduction_edge": {"over_the_mean_potential_at_the_oxygen_cores_eV": 125.74, "elements'_shares": {"Pb": 0.63, "O": 0.28, "Hf": 0.08}}}, "r²SCAN+rVV10_structure": {"cell_A": [[4.114, 4.114, 0.0], [4.128, -4.128, 0.014], [-0.014, 0.014, -8.242]], "fractional_positions": {"Pb": "0.0000 0.9559 0.5220; 0.0000 0.9559 0.0220; 0.5000 0.4559 0.5220; 0.5000 0.4559 0.0220", "Hf": "0.0000 0.4928 0.7536; 0.0000 0.4928 0.2536; 0.5000 0.9928 0.7536; 0.5000 0.9928 0.2536", "O": "0.9545 0.5238 0.4981; 0.0455 0.5238 0.9981; 0.2373 0.2411 0.7154; 0.5455 0.0238 0.4981; 0.2827 0.2864 0.2609; 0.4545 0.0238 0.9981; 0.2627 0.7411 0.7154; 0.2173 0.7864 0.2609; 0.7173 0.2864 0.7609; 0.7827 0.7864 0.7609; 0.7627 0.2411 0.2154; 0.7373 0.7411 0.2154"}}, "notes_on_the_results": {"doubts": ["In r²SCAN+rVV10 a field of 1 MV/cm seems to switch the cell to another polarisation or form, which may even lie slightly lower, so the permittivity between the fields includes that jump, and may not be reversible.", "In r²SCAN+rVV10, PBEsol and the LDA the cell is polar, so its permittivity may be a frozen ferroelectric's, and far from that at room temperature."]}, "run_times": ["a search with the learned potential PET-MAD, 4 runs (10 to 20 atoms): 37 to 207 s each on 16 vCPUs (AMD EPYC).", "PBEsol relaxation in VASP, 10 runs (10 to 20 atoms): 86 to 426 s each on 16 vCPUs (AMD EPYC, Intel Xeon).", "PBEsol forces on displaced atoms in VASP, 2 runs (20 atoms): 1,323 to 1,369 s each on 16 vCPUs (AMD EPYC).", "r²SCAN+rVV10 relaxation in VASP, 4 runs (10 to 20 atoms): 279 to 859 s each on 16 vCPUs (AMD EPYC, Intel Xeon).", "PBEsol permittivity and Born charges by perturbation theory in VASP, 2 runs (20 atoms): 935 to 1,158 s each on 16 vCPUs (AMD EPYC, Intel Xeon).", "r²SCAN+rVV10 forces on displaced atoms in VASP, 3 runs (20 atoms): 724 to 965 s each on 16 vCPUs (AMD EPYC).", "r²SCAN+rVV10 relaxation under constant forces in VASP, 6 runs (20 atoms): 1,318 to 1,417 s each on 16 vCPUs (AMD EPYC).", "r²SCAN+rVV10 levels on a fine mesh in VASP (20 atoms): 409 s on 16 vCPUs (AMD EPYC).", "PBEsol relaxation under constant forces in VASP, 2 runs (20 atoms): 299 to 367 s each on 16 vCPUs (AMD EPYC).", "PBEsol levels on a fine mesh in VASP, 5 runs (10 to 20 atoms): 124 to 333 s each on 16 vCPUs (AMD EPYC).", "LDA relaxation in VASP, 4 runs (10 to 20 atoms): 98 to 292 s each on 16 vCPUs (AMD EPYC, Intel Xeon).", "LDA forces on displaced atoms in VASP (20 atoms): 784 s on 16 vCPUs (AMD EPYC).", "LDA permittivity and Born charges by perturbation theory in VASP (20 atoms): 1,162 s on 16 vCPUs (AMD EPYC).", "LDA relaxation under constant forces in VASP, 2 runs (20 atoms): 196 to 241 s each on 16 vCPUs (Intel Xeon).", "LDA levels on a fine mesh in VASP (20 atoms): 221 s on 16 vCPUs (AMD EPYC).", "HSE06 single point in VASP, 4 runs (10 to 20 atoms): 429 to 1,170 s each on 32 vCPUs (AMD EPYC, Intel Xeon).", "dielectric-dependent hybrid single point in VASP (20 atoms): 776 s on 32 vCPUs (AMD EPYC)."]}